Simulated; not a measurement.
{"formula": "CaCu3Ga5", "space_group": "Cmcm", "property": "relaxed structure and formation energy", "method": {"name": "r²SCAN", "program": "dft", "known_error": "On alloys and other crystals with few anions or none in our tests, it missed measured formation enthalpies by 0.05 eV per atom and volumes by 1.5% on average. Its competing phases and elements may have used any of our builds. Put on one zero, their energies agreed within 0.13 meV per atom in nine of ten, but about one magnetic run in fifty ended in another state."}, "notes": ["A learned potential took the relaxation's first steps, and DFT finished it. No distortion of lower symmetry was looked for, except any that an order of spins or orbitals brings, so the crystal may be unstable against one.", "The hull is built from a list of measured and predicted phases of these elements, in the same method. Most of those were relaxed by a learned potential and then loosely by DFT, which in a few left the potential's cell as it was.", "In our tests the cohesive energies of 22 transition metals missed by 0.4 eV per atom on average, and a compound carries its elements' errors in proportion.", "The states at the Fermi level are averaged over about 0.1 eV.", "A label such as Cu1 counts that element's sites, in the structure's order.", "The formation energy is relative to fcc Ca, fcc Cu and α-Ga.", "Our list of phases has no other structure of this formula, so none was compared."], "structure": {"cell": {"a": 3.935, "b": 12.31, "c": 12.693}, "sites": [["Ca", "4c", 0, 0.1561, 0.25], ["Cu", "4c", 0, 0.8677, 0.25], ["Cu", "8f", 0, 0.3905, 0.5419], ["Ga", "4a", 0, 0, 0], ["Ga", "8f", 0, 0.2007, 0.57], ["Ga", "8f", 0, 0.4459, 0.1524]], "relaxed_in": "r²SCAN", "before_relaxation": {"source": "a calculated one from the Alexandria database", "space_group": "Cmcm", "cell": {"a": 3.966, "b": 12.541, "c": 12.872}, "sites": [["Ca", "4c", 0, 0.1531, 0.25], ["Cu", "4c", 0, 0.8655, 0.25], ["Cu", "8f", 0, 0.3894, 0.5448], ["Ga", "4a", 0, 0, 0], ["Ga", "8f", 0, 0.2003, 0.5696], ["Ga", "8f", 0, 0.4454, 0.152]]}}, "values": {"formation_energy_eV_per_atom": -0.206, "energy_above_hull_meV_per_atom": 89, "cohesive_energy_eV_per_atom": 3.31, "band_gap_eV": 0.0, "states_at_fermi_level_per_eV_per_atom": 0.28, "unenhanced_sommerfeld_coefficient_mJ_per_K2_per_mol_of_atoms": 0.65, "density_g_per_cm3": 6.26, "volume_Å3_per_atom": 17.08, "magnetic_order": "none", "dimensions_of_bonding": 3, "is_polar": false, "nearest_neighbours_Å": {"Cu–Ga": 2.36, "Ca–Cu": 3.26}, "neighbours": {"Ca": "7 Cu (2 at 3.26, 4 at 3.34 and 1 at 3.55 Å), 12 Ga at 3.48 to 3.78 Å and 2 Ca at 3.93 Å", "Cu1": "6 Ga (2 at 2.43 and 4 at 2.52 Å) and 3 Ca (2 at 3.26 and 1 at 3.55 Å)", "Cu2": "7 Ga at 2.36 to 2.67 Å, 1 Cu at 2.90 Å and 2 Ca at 3.34 Å", "Ga1": "4 Cu at 2.44 Å, 6 Ga (2 at 2.63 and 4 at 2.84 Å) and 2 Ca at 3.71 Å [2 more Cu at 3.57 Å]", "Ga2": "4 Cu (1 at 2.36, 1 at 2.43 and 2 at 2.67 Å), 5 Ga (1 at 2.63, 2 at 2.87 and 2 at 2.92 Å) and 2 Ca at 3.49 Å", "Ga3": "4 Cu (1 at 2.45, 2 at 2.52 and 1 at 2.56 Å), 5 Ga (1 at 2.48, 2 at 2.84 and 2 at 2.87 Å) and 2 Ca at 3.48 Å"}, "lowest_mixture_of_other_formulas": [{"formula": "Ca2CuGa7", "space_group": "P4mm", "share_of_atoms": 0.453, "formation_energy_eV_per_atom": -0.433, "structure_is_by_analogy": true}, {"formula": "Cu10Ga7", "space_group": "C2/m", "share_of_atoms": 0.28, "formation_energy_eV_per_atom": -0.121, "structure_is_by_analogy": true}, {"formula": "CaCu6Ga6", "space_group": "Immm", "share_of_atoms": 0.268, "formation_energy_eV_per_atom": -0.243, "structure_is_from": "Alexandria"}], "energy_above_that_mixture_meV_per_atom": 89}, "notes_on_the_results": {"notes": ["No lower state came from starting with parallel spins.", "Its electrons could fill whole bands, but these overlap the next by at least 1.91 eV."]}, "run_times": {"relaxation_and_ground_state": ["The learned potential PET-MAD, first guess at the structure, which DFT may not use (18 atoms): 17 s on 4 vCPUs (AMD EPYC).", "r²SCAN single point, 2 runs (18 atoms): 11 s (96 k-points, light settings) and 15 s (40 k-points, spin-polarised) on 4 vCPUs (AMD EPYC).", "r²SCAN single point, 3 runs (18 atoms): from 7 s (96 k-points, spin-polarised, light settings) to 12 s (324 k-points) on 16 vCPUs (AMD EPYC), summing to 27 s.", "r²SCAN relaxation, 2 runs (18 atoms, 5 steps): 13 s (180 k-points) and 18 s (324 k-points) on 16 vCPUs (AMD EPYC).", "r²SCAN single point with band energies (18 atoms, 180 k-points, bands at 147 k-points): 18 s on 16 vCPUs (AMD EPYC).", "Together these used 23 vCPU-minutes."]}}